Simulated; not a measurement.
{"formula": "SrBr2·6H2O", "space_group": "P321", "property": "relaxed structure and formation energy", "method": {"name": "r²SCAN+rVV10", "program": "dft", "known_error": "On molecular and organic crystals with hydrogen in our tests, none with a Hubbard U, it put 14 formation energies 0.1 eV per atom below their measured enthalpies, and made volumes 5% too small, on average. Its competing phases and elements may have used any of our builds. Put on one zero, their energies agreed within 0.13 meV per atom in nine of ten, but about one magnetic run in fifty ended in another state."}, "notes": ["The hull is built from a list of measured and predicted phases of these elements, in the same method. Most of those were relaxed by a learned potential and then loosely by DFT, which in a few left the potential's cell as it was.", "The formation energy leaves out zero-point energy, which matters with so much hydrogen.", "A label such as O1 counts that element's sites, in the structure's order.", "Our list of phases has no other structure of this formula, so none was compared.", "The gap in r²SCAN+rVV10 is typically 20 to 30% too narrow, by our tests."], "values": {"formation_energy_eV_per_atom": -1.285, "energy_above_hull_meV_per_atom": 0, "cohesive_energy_eV_per_atom": 3.67, "band_gap_eV": 4.64, "gap_is_direct": true, "least_direct_gap_eV": 4.64, "density_g_per_cm3": 2.52, "volume_Å3_per_atom": 11.14, "magnetic_order": "none", "dimensions_of_bonding": 1, "is_polar": false, "nearest_neighbours_Å": {"O–H": 0.97, "H–Br": 2.37, "Sr–O": 2.55}, "neighbours": {"Sr": "9 O (3 at 2.55 and 6 at 2.68 Å) [SrO₉ tricapped trigonal prism]", "O1": "2 H at 0.97 Å (106° apart) and 1 Sr at 2.55 Å", "O2": "2 H at 0.98 Å (104° apart) and 2 Sr at 2.68 Å (Sr–O–Sr 99°)", "H1": "1 O at 0.97 Å, facing 1 Br at 2.38 Å (O–H···Br 164°)", "H2": "1 O at 0.98 Å, facing 1 Br at 2.37 Å (O–H···Br 164°)", "Br": "6 H (3 at 2.37 and 3 at 2.38 Å)"}, "lowest_mixture_of_other_formulas": [{"formula": "H2O", "space_group": "R-3", "share_of_atoms": 0.571, "formation_energy_eV_per_atom": -1.067, "structure_is_from": "the Materials Project"}, {"formula": "SrBr2·2H2O", "space_group": "C2/c", "share_of_atoms": 0.429, "formation_energy_eV_per_atom": -1.56, "structure_is_by_analogy": true}], "energy_above_that_mixture_meV_per_atom": -6}, "measured": ["The calculation began from the structure of COD 2010444 (Acta Crystallographica C 51, 183, 1995).", "Measured: density 2.35 g/cm³ (hexagonal).", "Measured: density 2.386 g/cm³.", "Measured: density 2.428 g/cm³.", "Measured: formation enthalpy -2528 kJ/mol for SrBr2(H2O)6 (298.15 K).", "Measured: volume 11.54 Å³/atom (291 K, diffraction)."], "structure": {"cell": {"a": 8.149, "c": 4.067}, "sites": [["Sr", "1a", 0, 0, 0], ["O", "3e", 0.3135, 0, 0], ["O", "3f", 0.786, 0, 0.5], ["H", "6g", 0.0954, 0.4331, 0.9044], ["H", "6g", 0.1088, 0.767, 0.4789], ["Br", "2d", "1/3", "2/3", 0.5593]], "relaxed_in": "r²SCAN+rVV10", "before_relaxation": {"source": "a measured one from the Crystallography Open Database", "space_group": "P321", "cell": {"a": 8.204, "c": 4.159}, "sites": [["Sr", "1a", 0, 0, 0], ["O", "3e", 0.3112, 0, 0], ["O", "3f", 0.7874, 0, 0.5], ["H", "6g", 0.073, 0.39, 0.84], ["H", "6g", 0.079, 0.764, 0.54], ["Br", "2d", "1/3", "2/3", 0.5595]]}}, "notes_on_the_results": {"notes": ["DFT reaches this structure both by itself and after a learned potential has taken the relaxation's first steps. No distortion of lower symmetry was looked for, except any that an order of spins or orbitals brings, so the crystal may be unstable against one.", "Through its 9 O, Sr shares faces with 2 Sr. That count leaves out Br.", "The strongest bonds, judged by their lengths, form chains and single Br atoms, and the shortest contact between those is H–Br at 2.37 Å. Between atoms other than H it is O–Br at 3.32 Å.", "The formation energy is relative to fcc Sr (ferromagnetic in r²SCAN+rVV10, unlike the real metal; the moments lower that metal by about 8 meV per Sr atom), O₂ molecules, H₂ molecules and solid Br₂.", "The relaxed crystal is itself among the listed phases, and the Materials Project or the COD lists a sample in its space group.", "No moments survive from a start with parallel spins.", "The band gap is direct, at Γ."]}, "run_times": {"relaxation_and_ground_state": ["r²SCAN+rVV10 single point, 2 runs (21 atoms, 45 k-points, spin-polarised): 15 s each on 4 vCPUs (AMD EPYC).", "r²SCAN+rVV10 relaxation, 4 runs (21 atoms): from 7 s (36 k-points, 5 steps) to 10 s (36 k-points, 8 steps) on 16 vCPUs (AMD EPYC), summing to 35 s.", "r²SCAN+rVV10 single point with band energies (21 atoms, 45 k-points, bands at 64 k-points): 8 s on 16 vCPUs (AMD EPYC).", "r²SCAN+rVV10 single point with band energies (21 atoms, 45 k-points, bands at 4 k-points): 10 s on 4 vCPUs (AMD EPYC).", "Together these used 14 vCPU-minutes."]}}